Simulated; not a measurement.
{"formula": "UAs2", "space_group": "P4/nmm", "property": "relaxed structure and ground state", "method": {"name": "PBE", "program": "dft", "in_general": "The crystal is relaxed with density functional theory in a plane-wave PAW code, using PBE, a GGA functional, with spin. DFT starts from a learned potential's guess (PET-MAD or PET-OMat) where that lies near the starting structure, and from the starting structure too where the guess goes far. A few collinear magnetic orders are tried wherever a moment survives, and the relaxation keeps the starting symmetry unless such an order lowers it. All this is at 0 K, for perfectly ordered crystals, without zero-point energy, spin–orbit coupling, a Hubbard U or long-range dispersion forces.", "caveats": ["The moments on uranium are the spins alone, without the orbital moment, which opposes the spin and is usually as large or larger. The real moments on uranium, and their order, may be quite different, and in many such metals they vanish.", "Spin–orbit coupling, which is left out, splits the 5f bands of uranium, and DFT can miss strong correlation in them, so the real states at the Fermi level may be quite different."]}, "notes": ["The moments on uranium are the spins alone, without the orbital moment, which opposes the spin and is usually as large or larger. The real moments on uranium, and their order, may be quite different, and in many such metals they vanish.", "Uranium has no stable isotope, so this crystal is radioactive."], "values": {"volume_Å3_per_atom": 21.19, "density_g_per_cm3": 10.13, "formation_energy_eV_per_atom": -0.662, "band_gap_eV": 0.0, "magnetic_order": "antiferromagnetic", "net_spin_moment_μB_per_formula_unit": 0.0, "largest_atomic_spin_moment_μB": 1.48}, "structure": {"origin_choice": 2, "cell": {"a": 3.967, "c": 8.075}, "sites": [["U", "2c", 0.25, 0.25, 0.284], ["As", "2a", 0.75, 0.25, 0], ["As", "2c", 0.25, 0.25, 0.6435]], "relaxed_in": "PBE", "starting_structure": "a measured one from the Crystallography Open Database", "before_relaxation": {"space_group": "P4/nmm", "origin_choice": 2, "cell": {"a": 3.954, "c": 8.116}, "sites": [["U", "2c", 0.25, 0.25, 0.2827], ["As", "2a", 0.75, 0.25, 0], ["As", "2c", 0.25, 0.25, 0.641]]}}, "measured": ["Measured at an unlisted temperature: a = 3.954 Å and c = 8.116 Å (Journal de Physique (Paris) 26, 561, 1965; COD 1541347). The relaxed volume is 0.1% larger. In the measured cell, the relaxed fractional coordinates put every atom within 0.02 Å of its measured place."], "notes_on_the_results": {"notes": ["Relaxed UAs₂: space group P4/nmm, 6 atoms in the primitive cell, 21.19 Å³ per atom, 10.13 g/cm³", "Neighbours: U has 9 As (4 at 2.87, 1 at 2.90 and 4 at 3.03 Å). As1 has 4 As at 2.81 Å and 4 U at 3.03 Å. As2 has 5 U (4 at 2.87 and 1 at 2.90 Å). The shortest U–U distance is 3.97 Å.", "Formation energy: −0.662 eV per atom, from α-U (space group Cmcm) and grey As (space group R-3m).", "Magnetism: antiferromagnetic, with no net moment. Spins are parallel out to 4.48 Å, and opposed in all of the U–U pairs at 5.38 Å and in none at 5.61 Å. The spins form (001) layers 3.5 to 4.6 Å apart, two up and two down. The moments within atomic spheres, whose radii are about 0.4 of each atom's shortest bond and so grow with it, are U ±1.48, As2 ±0.08 μB.", "This is the lowest state found from seven collinear starts. On the structure relaxed from parallel spins, rougher runs with fewer k-points give the states these energies in meV per U, by the share of U–U pairs that are opposed: this order (none at 3.96 Å, none at 4.48 Å and all at 5.39 Å), −3.0; parallel, 0; none at 3.96 Å, all at 4.48 Å and all at 5.39 Å, +7.7; none at 3.96 Å, all at 4.48 Å and none at 5.39 Å, +10.9; all at 3.96 Å, half at 4.48 Å and half at 5.39 Å, +41. With each relaxed and with the full k-points, this state lies 4.4 meV per U below parallel spins. The list leaves out further states, from +47 up.", "Band gap (PBE): none, so it is a metal. The density of states at the Fermi level, averaged over about 0.1 eV, is 1.71 per eV per atom. Spin–orbit coupling, which is left out, splits the 5f bands of uranium, and DFT can miss strong correlation in them, so the real states at the Fermi level may be quite different."]}, "run_times": {"this_calculation": ["PBE single point, 12 runs: from 3 s (6 atoms, 294 k-points, light settings) to 29 s (12 atoms, 324 k-points, spin-polarised) on 4 vCPUs (AMD EPYC), summing to 3.3 min.", "PBE single point (12 atoms, 192 k-points, spin-polarised, light settings): 11 s on 16 vCPUs (AMD EPYC).", "PBE relaxation (6 atoms, 294 k-points, spin-polarised, 5 steps): 39 s on 4 vCPUs (AMD EPYC).", "PBE relaxation, 2 runs (spin-polarised, 5 steps): 35 s (12 atoms, 196 k-points) and 45 s (6 atoms, 648 k-points) on 16 vCPUs (Intel Xeon).", "PBE single point with band energies (12 atoms, 324 k-points, bands at 111 k-points, spin-polarised): 39 s on 16 vCPUs (Intel Xeon).", "Together these used 51 vCPU-minutes."]}}